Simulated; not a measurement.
{"formula": "Ca3MoO6", "space_group": "C2/m", "property": "dielectric response", "method": {"name": "r²SCAN perturbation theory, at 0 K", "program": "dft"}, "notes": ["The indices and the reflectance, at normal incidence, hold well below the gap and above the vibrations, and the polarisability is by Clausius and Mossotti's relation. A single permittivity is a mean over directions, and the single index and the reflectance follow from the mean electronic permittivity. The principal indices are listed lowest first, and the birefringence is their spread.", "Tensors have x along a and y in the plane of a and b, and a Born tensor is that of the atom at its site's listed position, with a row for each direction of the field. An element's sites are numbered in the structure's order.", "The listed frequencies are harmonic, at Γ and transverse, with each degenerate set given once, and a negative one is imaginary. Stability away from Γ wasn't calculated.", "The remaining notes are on the crystal's structure and ground state.", "The gap in r²SCAN is typically 20 to 30% too narrow, by our tests."], "caution": "Some of these results are doubtful; see the notes after them.", "values": {"static_permittivity": null, "electronic_permittivity": 4.39, "ionic_permittivity": null, "refractive_index": 2.1, "principal_refractive_indices": [2.078, 2.09, 2.121], "birefringence": 0.042, "reflectance_below_the_gap": 0.125, "electronic_polarisability_Å3_per_formula_unit": 16.5, "static_permittivity_tensor": null, "electronic_permittivity_tensor": [[4.46, 0, 0.07], [0, 4.37, 0], [0.07, 0, 4.36]], "born_charges_e": [{"site": "Ca1", "mean": 2.99, "tensor": [[2.79, 0, -0.49], [0, 3.01, 0], [0.51, 0, 3.19]]}, {"site": "Ca2", "mean": 2.47, "tensor": [[2.48, 0, 0.13], [0, 2.5, 0], [-0.29, 0, 2.44]]}, {"site": "Mo", "mean": 7.44, "tensor": [[7.84, 0, 0.1], [0, 7.26, 0], [0.13, 0, 7.23]]}, {"site": "O1", "mean": -2.56, "tensor": [[-2.51, 0, -1.2], [0, -1.53, 0], [-1.15, 0, -3.64]]}, {"site": "O2", "mean": -2.57, "tensor": [[-2.64, 1.04, 0.63], [1.13, -3.05, -0.66], [0.56, -0.63, -2.01]]}], "infrared_active_frequencies_cm-1": [-51, 194, 205, 209, 241, 245, 279, 298, 334, 334, 352, 374, 516, 545, 589], "permittivity_that_each_adds": null, "other_optical_frequencies_cm-1": [106, 156, 205, 228, 237, 308, 435, 439, 468, 556, 570, 794], "highest_polar_longitudinal_frequency_cm-1": 767}, "structure": {"cell": {"a": 9.689, "b": 5.7, "c": 5.658, "beta": 123.59}, "sites": [["Ca", "2a", 0, 0, 0], ["Ca", "4i", 0.2466, 0, 0.7164], ["Mo", "2d", 0, 0.5, 0.5], ["O", "4i", 0.2816, 0, 0.1576], ["O", "8j", 0.0704, 0.2651, 0.3455]], "relaxed_in": "r²SCAN", "starting_structure": "a calculated one from the Alexandria database"}, "ground_state": {"method": "r²SCAN", "program": "dft", "energy_above_hull_meV_per_atom": 44, "magnetic_order": "none"}, "notes_on_the_results": {"notes": ["The static permittivity is too unsure to count as a result. A vibration at Γ is imaginary, at 51i cm⁻¹, so in r²SCAN the crystal would distort, unless zero-point motion or heat holds it. The ions' response holds only at a minimum. Moving the atoms along the vibration at 51i cm⁻¹ would lower the space group to C2. From the electrons and the real vibrations alone, the static permittivity would be 16.9 along b, and from 16.1 to 27.6 in the plane of a and c, with a mean of 20.2. That leaves out a polar vibration that came out imaginary or at zero, so a real crystal's value may be far higher for a field along that vibration's dipole.", "The lowest optical vibration's kinetic energy is 66% O and 32% Ca, and the highest one's 100% O.", "By site, the lowest vibration's kinetic energy is 56% O1 and 32% Ca2.", "The structure's symmetry forbids piezoelectricity.", "The remaining notes are on the crystal's structure and ground state.", "The crystal lies 44 meV per atom above another structure of this formula, one from Alexandria in space group R-3."], "on_the_method": {"known_error": "In our tests against measurements, in r²SCAN, electronic permittivities under 5, in transition metals' compounds, were typically 10% off (4 crystals)."}}, "run_times": {"this_property": ["r²SCAN DFPT Γ-point phonons, permittivity and Born charges with their ground state (10 atoms, 5×5×5 k-mesh, further k-points of its own for the field's response): 23 s on 16 vCPUs (Intel Xeon)."]}}